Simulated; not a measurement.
{"formula": "RbAlBP2O8(OH)", "space_group": "P2_1/c", "property": "orbital make-up of the electronic states", "method": {"name": "r²SCAN, with Löwdin's projections of the states", "program": "our DFT code", "known_error": "In our tests on 61 crystals, our DFT code and VASP agreed within 0.05 eV on a centre and 1 point on a share nine times in ten, but another choice of orbitals often changes a share by 10 to 60% of itself, and typically moves a centre by 0.1 eV, or by 0.3 for an early metal's d and 0.7 for a metal's p."}, "notes": ["Our DFT code projects the states on free atoms' orbitals, made orthogonal by Löwdin's method, and our own script averages over energy, so counts and shares are approximate.", "A shell's centre is the mean energy of the middle 80% of its filled states, over all its element's atoms, and its marks are the means around their 10% and 90% points. Its count includes its share of the bonds, so a formally empty shell has one too.", "What a shell has below the lowest energy that is counted, as in the 2s bands of N, O and F, is left out, so its count can be short.", "Energies are from the valence-band top, and states are counted down to −12 eV, or −17 for Rb 4p. A shell may have gaps between its marks, so its centre is a mean and needn't be a level. Weight in a distant band can pull a mark far out, and the centre too.", "The shares of the highest filled and the lowest empty state are means over any states that are degenerate with them. Those within 0.3 eV can differ, since a flatter band nearby can outweigh that state.", "These states are calculated without spin–orbit coupling, which would split Rb 4p.", "The remaining notes are on the crystal's structure and ground state.", "The gap in r²SCAN is typically 20 to 30% too narrow, by our tests."], "caution": "Some of these results are doubtful; see the notes after them.", "values": {"filled_shells": {"Rb 4p": {"electrons_per_atom": 6.0, "centre_eV": -8.3, "lower_mark_eV": -8.5, "upper_mark_eV": -8.0}, "Al 3p": {"electrons_per_atom": 0.8, "centre_eV": -5.23, "lower_mark_eV": -7.8, "upper_mark_eV": -2.5}, "H 1s": {"electrons_per_atom": 0.3, "centre_eV": -6.93, "lower_mark_eV": -8.4, "upper_mark_eV": -3.5}, "B 2p": {"electrons_per_atom": 1.1, "centre_eV": -6.67, "lower_mark_eV": -9.1, "upper_mark_eV": -3.6}, "P 3p": {"electrons_per_atom": 1.1, "centre_eV": -5.4, "lower_mark_eV": -7.9, "upper_mark_eV": -2.5}, "O 2p": {"electrons_per_atom": 5.0, "centre_eV": -3.1, "lower_mark_eV": -7.4, "upper_mark_eV": -0.6}}, "shares_within_0.3_eV_of_the_valence_band_top_percent": {"O 2p": 98, "the rest": 1}, "shares_within_0.3_eV_of_the_conduction_band_bottom_percent": {"H 1s": 18, "O 2p": 6, "Al 3p": 2, "B 2p": 1, "the rest": 73}, "shares_of_the_highest_filled_state_percent": {"O 2p": 99, "the rest": 1}, "shares_of_the_lowest_empty_state_percent": {"H 1s": 16, "O 2p": 4, "Al 3p": 1, "the rest": 78}}, "structure": {"cell": {"a": 9.281, "b": 8.411, "c": 9.417, "beta": 103.74}, "sites": [["Rb", "4e", 0.19, 0.1078, 0.0608], ["Al", "4e", 0.2016, 0.6532, 0.9322], ["H", "4e", 0.3907, 0.0639, 0.5004], ["B", "4e", 0.3351, 0.0514, 0.7001], ["P", "4e", 0.0704, 0.565, 0.2056], ["P", "4e", 0.414, 0.7639, 0.2231], ["O", "4e", 0.0789, 0.5132, 0.8049], ["O", "4e", 0.0809, 0.6541, 0.0677], ["O", "4e", 0.1029, 0.6698, 0.3416], ["O", "4e", 0.1909, 0.0717, 0.7339], ["O", "4e", 0.3061, 0.0369, 0.5382], ["O", "4e", 0.3432, 0.6304, 0.8179], ["O", "4e", 0.3422, 0.719, 0.5622], ["O", "4e", 0.4176, 0.1961, 0.7491], ["O", "4e", 0.4162, 0.5872, 0.2727]], "relaxed_in": "r²SCAN", "starting_structure": "a measured one from the Crystallography Open Database"}, "ground_state": {"method": "r²SCAN", "program": "our DFT code", "energy_above_hull_meV_per_atom": 0, "magnetic_order": "none"}, "notes_on_the_results": {"notes": ["The highest energy at which Rb 4p holds most of the states is −8.09 eV, with no empty range between that and the next filled states.", "The rest of the states lies in shells that aren't named, such as most elements' outer s, or in no orbital, as between the atoms. At the conduction-band bottom it is so large that the named shells are a poor description. Most metals' empty p shells aren't projected on, so their neighbours' counts and shares take in part of that weight."]}, "run_times": {"this_property": ["Our DFT code, r²SCAN single point with density of states (60 atoms, 3×3×3 k-mesh, 252-point k-mesh for the density of states): 2.4 min on 16 vCPUs (AMD EPYC)."]}}